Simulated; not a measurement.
{"formula": "MnC6O2N6H8", "space_group": "C2/m", "property": "magnetic ordering temperature, exchange couplings and magnons", "method": {"name": "r²SCAN+rVV10 fit to collinear orders' energies, with a classical Monte Carlo", "program": "The DFT code and UppASD 6.0.2", "known_error": "On insulators in our tests, it came within a quarter of the measured ordering temperature for 8 of 17, and was mostly too high."}, "notes": ["These values belong to the calculated collinear order, which may well not be the real one, and another order would have others.", "The couplings are from the energies of collinear orders, with the relaxed crystal held. 10 runs were made, in cells of up to 46 atoms. The k-meshes have 24 points.", "The Curie–Weiss temperature is much rougher than an ordering temperature, and can have the wrong sign where couplings compete.", "A coupling's neighbours are the number of such pairs that an atom of its first site has, on average.", "With the same couplings, quantum spins S would have mean-field and Curie–Weiss temperatures (S + 1)/S times as large as these classical ones.", "For Cr, Mn, Fe and Ni, r²SCAN's couplings are about 1.2 to 2.2 times too strong (judging by Alaei et al., arXiv:2504.15764). Classical spins order too low, which partly hides that in the temperature.", "The remaining notes are on the crystal's structure and ground state.", "Without a U, the gap in r²SCAN+rVV10 of a compound with moments on an open d shell can be several times too narrow.", "r²SCAN+rVV10 can choose the wrong magnetic order, or give one to a crystal that really has none."], "caution": "Some of these results are doubtful; see the notes after them.", "values": {"neel_temperature_K": 0.92, "mean_field_temperature_K": 5.3, "curie_weiss_temperature_K": -6.2, "model_keeps_the_order": null, "magnon_bandwidth_meV": null, "mean_spins_with_what_they_induce_μB": {"Mn": 5.0}, "chief_couplings": [{"pair": "Mn–Mn", "distance_Å": 6.43, "neighbours": 2, "spins": "opposed", "J_meV": -0.01}, {"pair": "Mn–Mn", "distance_Å": 7.09, "neighbours": 4, "spins": "half opposed", "J_meV": 0.01}, {"pair": "Mn–Mn", "distance_Å": 7.29, "neighbours": 4, "spins": "half opposed", "J_meV": -0.06}, {"pair": "Mn–Mn", "distance_Å": 7.48, "neighbours": 2, "spins": "opposed", "J_meV": -0.67}]}, "structure": {"cell": {"a": 12.052, "b": 7.484, "c": 6.427, "beta": 119.76}, "sites": [["Mn", "2a", 0, 0, 0], ["C", "4i", 0.2367, 0, 0.8848], ["C", "8j", 0.0835, 0.3486, 0.3563], ["O", "4i", 0.1918, 0, 0.0532], ["N", "4i", 0.377, 0, 0.5324], ["N", "8j", 0.0536, 0.2063, 0.2729], ["H", "4i", 0.1532, 0, 0.706], ["H", "4i", 0.2632, 0, 0.2182], ["H", "8j", 0.2064, 0.3801, 0.0928]], "relaxed_in": "r²SCAN+rVV10", "starting_structure": "a measured one from the Crystallography Open Database"}, "ground_state": {"method": "r²SCAN+rVV10", "program": "dft", "energy_above_hull_meV_per_atom": 295, "magnetic_order": "antiferromagnetic"}, "notes_on_the_results": {"notes": ["They are fitted to E = −Σ J e·e over pairs of unit vectors, so a positive J favours parallel spins. There are 4 couplings, out to 7.5 Å, which take in those of longer bonds. The fit misses the energies by 0.00 meV per spin, where those energies span 1.5 meV per spin.", "All of one atom's couplings add up to: Mn +1.37 meV. In such a sum each counts as positive where it favours this order. In the model, parallel spins lie 1.5 meV per spin above this order, with the structure held.", "Cooled in UppASD, the model ends in a spiral or canted state, under 0.01 meV per spin below this order. That gain is 0.4% of the cooled state's energy. In that state the Mn–Mn pairs at 7.29 Å that are parallel in this order have a mean cosine of +0.31, and the Mn–Mn pairs at 7.29 Å that are opposed in this order have a mean cosine of −0.41. The gain is under twice what the fit misses its own energies by, so it doesn't show which state is really lower.", "In a classical Monte Carlo (UppASD) the cooled state orders at 0.92 K, against 5.3 K in mean field. That state isn't the collinear order that was calculated, but is nearly level with it and has no net moment either, so its temperatures are taken for the crystal's. In one direction its order has next to no stiffness, since its layers or chains are hardly coupled or since couplings cancel, and a lone layer or chain of such spins never quite orders. So the Monte Carlo's figure is only an estimate: the temperature at which the order spreads across the finite sample that was simulated, or across one of its layers. Whether and where the real crystal orders would depend on its anisotropy and on quantum fluctuations, which are left out."]}, "run_times": {"this_property": ["r²SCAN+rVV10 single point, 10 runs (46 atoms, 24 k-points, spin-polarised): 10 to 13 s each on 16 vCPUs (AMD EPYC), summing to 1.9 min.", "UppASD, classical Heisenberg Monte Carlo temperature scan with the model's ground state and spin waves (2 spins and 12 couplings per cell, supercells of some thousands of spins): 85 s on 16 vCPUs (AMD EPYC).", "Together these used 53 vCPU-minutes."]}}